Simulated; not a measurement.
{"formula": "InNbS2", "space_group": "P-6m2", "property": "electric field gradients and quadrupole couplings", "method": {"name": "r²SCAN", "program": "dft", "known_error": "In our tests on 74 crystals, 83 quadrupole couplings of various elements lay typically 10% from the measured ones, and within 25% four times in five, though small ones can be far off."}, "notes": ["The gradients are for atoms at rest. Vzz is the tensor's principal value of largest size. A coupling is the size of eQVzz/h, for the isotope's tabulated quadrupole moment Q (Stone, IAEA, INDC(NDS)-0833, 2021).", "Spin–orbit coupling is left out, which can move the gradients at and beside In. In our tests it moved some heavy elements' by next to nothing, and Bi's in Bi₂Se₃ by over half."], "caution": "Some of these results are doubtful; see the notes after them.", "structure": {"cell": {"a": 3.361, "c": 8.244}, "sites": [["In", "1a", 0, 0, 0], ["Nb", "1b", 0, 0, 0.5], ["S", "2h", "1/3", "2/3", 0.3106]], "relaxed_in": "r²SCAN", "starting_structure": "a calculated one from the Materials Project"}, "values": {"sites": {"In": {"Vzz_1e21_V_per_m2": 7.73, "asymmetry": 0.0, "Vzz_axis": "along c", "isotope": "115In", "quadrupole_coupling_size_MHz": 144, "highest_NQR_line_MHz": 24.1}, "Nb": {"Vzz_1e21_V_per_m2": -3.74, "asymmetry": 0.0, "isotope": "93Nb", "quadrupole_coupling_size_MHz": 28.9, "highest_NQR_line_MHz": 4.82}, "S": {"Vzz_1e21_V_per_m2": -0.25, "asymmetry": 0.0, "isotope": "33S", "quadrupole_coupling_size_MHz": 0.413, "highest_NQR_line_MHz": 0.206}}}, "ground_state": {"method": "r²SCAN", "program": "dft", "energy_above_hull_meV_per_atom": 38, "magnetic_order": "none"}, "notes_on_the_results": {"notes": ["By Löwdin's projections, In's p orbital along the axis of Vzz holds 0.34 electrons, and the two across it 0.48 each on average. These counts move charge from anions to cations, so they compare only between sites with like neighbours, and to about 0.03 electron. In our tests an imbalance of under 0.2 electron followed the gradient poorly.", "At Nb and S, a coarser mesh of k-points may change the gradient by up to a quarter, or by 0.04 × 10²¹ V/m² where it is small.", "The remaining notes are on the crystal's structure and ground state.", "The crystal lies 38 meV per atom above another structure of this formula, one from the Materials Project in space group P-6m2 too but with its atoms arranged differently."]}, "run_times": {"this_property": ["r²SCAN single point with electric field gradients (4 atoms, 15,246 k-points): 12 s on 16 vCPUs (AMD EPYC).", "r²SCAN single point with electric field gradients (4 atoms, 5,760 k-points): 24 s on 4 vCPUs (AMD EPYC).", "r²SCAN single point (4 atoms, 3,200 k-points): 20 s on 4 vCPUs (AMD EPYC).", "Together these used 6.1 vCPU-minutes."]}}